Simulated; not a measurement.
{"material": "Ag(111) on TiO₂(001) (brookite structure)", "family": "metal films on oxides and halides", "design": {"metal": "Ag(111)", "substrate": "brookite-TiO2(001)"}, "interface": "Ag(111) on TiO₂(001) (brookite structure)", "metal_structure": "fcc", "model": "A clean film on a clean face, at 0 K. It is strained to a common cell with at least six of its atoms to a layer, and never to a smaller one or a multiple of that, even where the two lattices match, so it usually meets the face at many different sites. The work of adhesion is the work to part them, or twice the metal's surface energy if that is less. The contact angle follows from it by the Young–Dupré equation.", "method": "r²SCAN+rVV10 with PAW at 450 eV, in the DFT code. The learned potential PET-MAD searched for the face's reconstruction and the film's placing, and DFT relaxed the lowest that it found, with the ceramic's lower half held and the film's outer layers rigid. There is no dipole correction. Each material's crystal and surface energy, and an insulator's band edges, were calculated once beforehand, and aren't among this design's timed runs.", "check_against_measurements": {"summary": "The work of adhesion was compared with published wetting, mostly read at second hand (Harding 1970, Ogino 1973, Li 1992, Gladkikh 2015, and others). Nearly all is of liquid drops, whose works were divided by 0.78, the median ratio of the liquids' measured tensions to the calculated surface energies. On 46 pairs, changes were 0.73 J/m² off, against 0.84 for predicting none, but changes of substrate alone were no better than predicting none, and Fe, Co and Ni on silica came out about 1 J/m² too low. So the least change is supported only for a change of metal. A single contact angle, fitted to all pairs, does better, at 0.60. Pairs that reacted in the laboratory were left out, though some are allowed here, such as Ti on MgO. The angle was not scored, and the height and the barrier are unchecked. Three pairs that were found later, on Y₂O₃ and BaTiO₃, were missed by 0.4 to 0.6 J/m², and leave those figures nearly as they are. Only 16 of the listed crystals were compared, so the rest are unchecked, as are films of Sb, Bi and compounds.", "properties": {"work of adhesion": {"bar": "missed, with an error in a change of 0.73 J/m² where at most 0.45 was allowed, and 73% of signs right where 80% were needed", "least_change_taken_as_resolved": "0.8 J/m²"}}, "failed": {"a work of adhesion's change between two substrates": "an error in a change of 0.68 J/m², against a bar of 0.45 and 0.60 for predicting no change"}}, "known_limit": "The work to part is the strained film's, while the metal's surface energy is the unstrained one. The contact angle, the cap on the work of adhesion and any interface energy therefore mix the two, and may be biased where the strain changes the film's area by over 5%, as it does in this cell. The size of that bias wasn't calculated.", "warnings": ["A barrier below about 1 eV may be no barrier at all, since r²SCAN's Fermi level stops near its own conduction edge, which lies up to 0.8 eV below HSE06's.", "There is no Hubbard U, and no spin unless the metal is a magnet, so electrons that pass to the oxide's cations are poorly described."], "work_of_adhesion_J_per_m2": 0.78, "work_to_part_J_per_m2": 0.78, "work_to_part_before_sides_relax_J_per_m2": 0.9, "work_to_part_by_PET_MAD_J_per_m2": 0.51, "given_back_as_sides_relax_J_per_m2": {"film": 0.01, "ceramic": 0.11}, "contact_angle_degrees": 112, "metal_surface_energy_J_per_m2": 1.24, "ceramic_surface_energy_mean_of_both_faces_J_per_m2": 1.31, "first_layer_above_highest_ceramic_atom_angstrom": 2.18, "first_layer_to_nearest_ceramic_atom": {"Ag–O": {"least_angstrom": 2.34, "mean_angstrom": 2.65, "film_atoms": 6, "film_atoms_near_the_least": 4, "near_means_within_angstrom": 0.35}, "Ag–Ti": {"least_angstrom": 3.0, "mean_angstrom": 3.27, "film_atoms": 6, "film_atoms_near_the_least": 4, "near_means_within_angstrom": 0.35}}, "in_the_top_angstrom_of_a_cell_of_the_bare_face": "4 O and 2 Ti", "area_angstrom2": 47.0, "film_principal_strains": [0.0607, 0.026], "angle_as_laid_between_film_shortest_in_plane_bond_and_face_shortest_repeat_degrees": 30.8, "k_mesh": [5, 3, 1], "electron_barrier_with_HSE06_edges_eV": 0.58, "ceramic_HSE06_gap_on_its_mesh_eV": 3.87, "barrier_range_over_the_middle_atoms_eV": 0.5, "barrier_definition": "The bulk's HSE06 conduction edge, lined up on the electrostatic potential at the slab's middle atoms, less the slab's r²SCAN+rVV10 Fermi level. The range is the span of those atoms' line-ups. That span is between single sites of a thin, relaxed slab, and isn't the mean's error. In 173 test designs the innermost atoms alone moved the mean by at most about 0.25 eV.", "bulk_HSE06_and_r2SCAN_edges_seconds_on_16_CPUs": 169, "crystals": ["TiO₂ is indexed in Pbca, with a = 5.121 Å, b = 9.170 Å, c = 5.443 Å, as DFT relaxed it. It started from the Crystallography Open Database's entry 9009087, which PET-MAD relaxed first."], "structure_relaxed_by_PET_MAD": {"cell_angstrom": [[5.121, 0.0, 0.0], [0.0, 9.17, 0.0], [0.0, 0.0, 30.25]], "elements": ["O", "O", "O", "O", "Ti", "Ti", "Ti", "Ti", "O", "O", "O", "O", "O", "O", "O", "O", "Ti", "Ti", "Ti", "Ti", "O", "O", "O", "O", "O", "O", "O", "O", "Ti", "Ti", "Ti", "Ti", "O", "O", "O", "O", "O", "O", "O", "O", "Ti", "Ti", "Ti", "Ti", "O", "O", "O", "O", "Ag", "Ag", "Ag", "Ag", "Ag", "Ag", "Ag", "Ag", "Ag", "Ag", "Ag", "Ag", "Ag", "Ag", "Ag", "Ag", "Ag", "Ag", "Ag", "Ag", "Ag", "Ag", "Ag", "Ag"], "positions_angstrom": [[0.576, 4.658, 5.5], [1.985, 0.072, 5.5], [2.926, 6.68, 5.737], [4.757, 2.095, 5.736], [3.199, 1.218, 6.2], [4.484, 5.803, 6.2], [2.072, 7.882, 6.796], [0.49, 3.297, 6.796], [2.233, 2.518, 7.031], [0.328, 7.103, 7.031], [4.106, 4.498, 7.357], [3.577, 9.082, 7.356], [1.58, 4.518, 8.391], [0.981, 9.103, 8.391], [4.853, 2.433, 8.517], [2.829, 7.018, 8.518], [4.504, 8.009, 8.71], [3.178, 3.425, 8.71], [0.709, 1.182, 9.699], [1.852, 5.767, 9.699], [0.182, 6.699, 9.786], [2.379, 2.114, 9.786], [3.502, 4.675, 9.997], [4.18, 0.09, 9.997], [0.929, 4.663, 11.119], [1.632, 0.077, 11.117], [2.781, 6.698, 11.321], [4.901, 2.115, 11.321], [3.258, 1.17, 11.409], [4.425, 5.755, 11.409], [1.956, 7.997, 12.387], [0.606, 3.411, 12.389], [2.288, 2.415, 12.624], [0.273, 7.002, 12.624], [4.134, 4.489, 12.743], [3.548, 9.076, 12.743], [1.534, 4.489, 13.791], [1.029, 9.073, 13.787], [4.82, 2.49, 14.094], [2.865, 7.076, 14.096], [4.605, 7.887, 14.238], [3.082, 3.305, 14.236], [0.667, 1.215, 14.947], [1.901, 5.8, 14.952], [0.303, 6.662, 15.375], [2.261, 2.078, 15.376], [3.192, 4.637, 15.6], [4.503, 0.054, 15.606], [7.691, 7.894, 17.84], [5.174, 6.369, 17.795], [7.685, 10.948, 17.792], [5.138, 9.434, 17.877], [7.728, 14.022, 17.873], [5.165, 12.475, 17.842], [4.341, 7.875, 20.101], [6.896, 6.359, 20.099], [4.314, 10.956, 20.096], [6.898, 9.438, 20.095], [4.358, 14.023, 20.101], [6.914, 12.475, 20.104], [6.088, 7.892, 22.398], [3.527, 6.363, 22.398], [6.088, 10.948, 22.398], [3.527, 9.42, 22.398], [6.088, 14.005, 22.398], [3.527, 12.476, 22.398], [7.795, 7.892, 24.75], [5.234, 6.363, 24.75], [7.795, 10.948, 24.75], [5.234, 9.42, 24.75], [7.795, 14.005, 24.75], [5.234, 12.476, 24.75]]}, "structure_relaxed_by_DFT": {"cell_angstrom": [[5.121, 0.0, 0.0], [0.0, 9.17, 0.0], [0.0, 0.0, 30.25]], "elements": ["O", "O", "O", "O", "Ti", "Ti", "Ti", "Ti", "O", "O", "O", "O", "O", "O", "O", "O", "Ti", "Ti", "Ti", "Ti", "O", "O", "O", "O", "O", "O", "O", "O", "Ti", "Ti", "Ti", "Ti", "O", "O", "O", "O", "O", "O", "O", "O", "Ti", "Ti", "Ti", "Ti", "O", "O", "O", "O", "Ag", "Ag", "Ag", "Ag", "Ag", "Ag", "Ag", "Ag", "Ag", "Ag", "Ag", "Ag", "Ag", "Ag", "Ag", "Ag", "Ag", "Ag", "Ag", "Ag", "Ag", "Ag", "Ag", "Ag"], "positions_angstrom": [[0.576, 4.658, 5.5], [1.985, 0.072, 5.5], [2.926, 6.68, 5.737], [4.757, 2.095, 5.736], [3.199, 1.218, 6.2], [4.484, 5.803, 6.2], [2.072, 7.882, 6.796], [0.49, 3.297, 6.796], [2.233, 2.518, 7.031], [0.328, 7.103, 7.031], [4.106, 4.498, 7.357], [3.577, 9.082, 7.356], [1.58, 4.518, 8.391], [0.981, 9.103, 8.391], [4.853, 2.433, 8.517], [2.829, 7.018, 8.518], [4.504, 8.009, 8.71], [3.178, 3.425, 8.71], [0.709, 1.182, 9.699], [1.852, 5.767, 9.699], [0.182, 6.699, 9.786], [2.379, 2.114, 9.786], [3.502, 4.675, 9.997], [4.18, 0.09, 9.997], [0.939, 4.678, 11.108], [1.62, 0.093, 11.11], [2.769, 6.709, 11.315], [4.913, 2.122, 11.314], [3.261, 1.186, 11.439], [4.42, 5.771, 11.439], [1.918, 8.002, 12.399], [0.641, 3.417, 12.397], [2.313, 2.45, 12.546], [0.249, 7.034, 12.55], [4.141, 4.497, 12.734], [3.54, 9.082, 12.736], [1.523, 4.482, 13.814], [1.034, 9.071, 13.819], [4.861, 2.485, 14.088], [2.817, 7.072, 14.086], [4.547, 7.928, 14.234], [3.131, 3.341, 14.232], [0.67, 1.216, 14.997], [1.884, 5.801, 14.988], [0.27, 6.682, 15.298], [2.288, 2.099, 15.296], [3.275, 4.655, 15.543], [4.399, 0.064, 15.547], [7.702, 7.876, 17.743], [5.19, 6.353, 17.679], [7.668, 10.932, 17.676], [5.166, 9.433, 17.77], [7.694, 14.026, 17.768], [5.15, 12.454, 17.746], [4.34, 7.87, 19.97], [6.884, 6.358, 19.982], [4.297, 10.951, 19.974], [6.902, 9.428, 19.975], [4.349, 14.016, 19.97], [6.919, 12.47, 19.977], [6.085, 7.891, 22.239], [3.524, 6.363, 22.239], [6.085, 10.948, 22.239], [3.524, 9.419, 22.239], [6.085, 14.004, 22.239], [3.524, 12.476, 22.239], [7.792, 7.891, 24.592], [5.231, 6.363, 24.592], [7.792, 10.948, 24.592], [5.231, 9.419, 24.592], [7.792, 14.004, 24.592], [5.231, 12.476, 24.592]]}, "run_times": ["search of a film's placings with PET-MAD (72 atoms): 46 s on 16 vCPUs (Intel Xeon).", "r²SCAN+rVV10 relaxation of a slab, 5 runs (24 to 72 atoms): 43 to 204 s each on 16 vCPUs (AMD EPYC).", "r²SCAN+rVV10 levels of a slab (72 atoms): 40 s on 16 vCPUs (AMD EPYC)."]}